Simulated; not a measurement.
{"formula": "Cs4Ag2BiSb", "space_group": "Amm2", "property": "spin–orbit splittings at the band edges", "method": {"name": "r²SCAN with spin–orbit coupling", "program": "dft", "known_error": "In our tests on 11 semiconductors with no atom heavier than tellurium, r²SCAN's split-off energies were typically 5% under the measured ones (in Carrier and Wei, arXiv:cond-mat/0403409), while its gaps are usually too narrow, and its spin splittings have had only one test against measurement (Sakano et al., arXiv:1205.3005)."}, "notes": ["The bands, and so the gap, were made self-consistent with spin–orbit coupling, with no atom moved.", "Coordinates of k are in the reciprocal axes of the conventional cell.", "The remaining notes are on the crystal's structure and ground state.", "The gap in r²SCAN+rVV10 is typically 20 to 30% too narrow, by our tests.", "With spin–orbit coupling a gap in r²SCAN+rVV10 is usually too narrow, so it needn't be nearer the real one than the gap without."], "structure": {"cell": {"a": 6.797, "b": 11.607, "c": 8.452}, "sites": [["Cs", "4d", 0, 0.1669, 0], ["Cs", "4e", 0.5, 0.1709, 0.3153], ["Ag", "4c", 0.2621, 0, 0.663], ["Bi", "2a", 0, 0, 0.4128], ["Sb", "2b", 0.5, 0, 0.9169]], "relaxed_in": "r²SCAN+rVV10", "starting_structure": "a calculated one from the Open Quantum Materials Database"}, "values": {"r²SCAN_gap_without_the_coupling_eV": 1.39, "r²SCAN_gap_with_the_coupling_eV": 1.24, "valence_top_at": "near k = (0.41, 0, 0.42)", "conduction_bottom_at": "zone-boundary point k = (0, 0.5, 0.5)", "valence_spin_splitting_meV": 52, "conduction_spin_splitting_meV": 0, "conduction_spin_splitting_coefficient_α_eV_Å": 0.11}, "ground_state": {"method": "r²SCAN+rVV10", "program": "dft", "energy_above_hull_meV_per_atom": 0, "magnetic_order": "none"}, "notes_on_the_results": {"notes": ["Without the coupling, neither edge is a threefold level that lies clear of the other bands, so no split-off energy is given.", "Spins at the valence edge: the band's two branches lie 52 meV apart, with their spins along [0 1 0]. The edge is a valley away from the k-points at which time reversal makes them meet, so it has no linear coefficient. Of such points the band comes nearest to the edge at Γ, 77 meV lower, near which its branches part by 2αk, with α of 0.14 eV Å across [0 0 1] and next to nothing along it.", "Spins at the conduction edge: the band's two branches lie within 1 meV of each other. Near the zone-boundary point k = (0, 0.5, 0.5) they part by 2αk, with a linear coefficient α of 0.11 eV Å along [1 0 0], under 0.05 roughly along [0 1 0], and next to nothing at right angles to both. The spins mix Rashba's pattern with Dresselhaus's. Their component along any one axis makes up at most 87% of their squared length, with each direction of k weighted by its splitting squared. Rashba's pattern makes up 59% of the spins' squared length, with the same weights."]}, "run_times": {"this_property": ["r²SCAN single point, 2 runs (8 atoms): 12 s (36 k-points) and 43 s (144 k-points) on 4 vCPUs (Intel Xeon).", "r²SCAN single point with band energies, 2 runs (8 atoms, 36 k-points): 34 s (bands at 21 k-points) and 57 s (bands at 59 k-points) on 4 vCPUs (Intel Xeon).", "r²SCAN+SOC single point with band energies (8 atoms, 36 k-points, with a search for the band edges over many further k-points): 34 s on 16 vCPUs (AMD EPYC).", "Together these used 19 vCPU-minutes."]}}